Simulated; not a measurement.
{"formula": "Na2HPO3", "space_group": "P2_1/c", "property": "orbital make-up of the electronic states", "method": {"name": "r²SCAN, with Löwdin's projections of the states", "program": "our DFT code", "known_error": "In our tests on 61 crystals, our DFT code and VASP agreed within 0.05 eV on a centre and 1 point on a share nine times in ten, but another choice of orbitals often changes a share by 10 to 60% of itself, and typically moves a centre by 0.1 eV, or by 0.3 for an early metal's d and 0.7 for a metal's p."}, "notes": ["Our DFT code projects the states on free atoms' orbitals, made orthogonal by Löwdin's method, and our own script averages over energy, so counts and shares are approximate.", "A shell's centre is the mean energy of the middle 80% of its filled states, over all its element's atoms, and its marks are the means around their 10% and 90% points. Its count includes its share of the bonds, so a formally empty shell has one too.", "What a shell has below the lowest energy that is counted, as in the 2s bands of N, O and F, is left out, so its count can be short.", "Energies are from the valence-band top, and states are counted down to −12 eV. A shell may have gaps between its marks, so its centre is a mean and needn't be a level. Weight in a distant band can pull a mark far out, and the centre too.", "The shares of the highest filled and the lowest empty state are means over any states that are degenerate with them. Those within 0.3 eV can differ, since a flatter band nearby can outweigh that state.", "The remaining notes are on the crystal's structure and ground state.", "The gap in r²SCAN is typically 20 to 30% too narrow, by our tests."], "caution": "Some of these results are doubtful; see the notes after them.", "values": {"filled_shells": {"H 1s": {"electrons_per_atom": 1.1, "centre_eV": -3.71, "lower_mark_eV": -7.7, "upper_mark_eV": -0.6}, "P 3p": {"electrons_per_atom": 1.5, "centre_eV": -4.8, "lower_mark_eV": -7.4, "upper_mark_eV": -3.2}, "O 2p": {"electrons_per_atom": 5.1, "centre_eV": -2.1, "lower_mark_eV": -4.9, "upper_mark_eV": -0.4}}, "shares_within_0.3_eV_of_the_valence_band_top_percent": {"O 2p": 97, "H 1s": 1, "the rest": 2}, "shares_within_0.3_eV_of_the_conduction_band_bottom_percent": {"P 3p": 9, "O 2p": 8, "H 1s": 3, "the rest": 80}, "shares_of_the_highest_filled_state_percent": {"O 2p": 96, "H 1s": 2, "the rest": 2}, "shares_of_the_lowest_empty_state_percent": {"P 3p": 11, "O 2p": 8, "H 1s": 1, "the rest": 80}}, "structure": {"cell": {"a": 4.987, "b": 6.92, "c": 10.723, "beta": 115.47}, "sites": [["Na", "4e", 0.0258, 0.0615, 0.2552], ["Na", "4e", 0.381, 0.1957, 0.6056], ["H", "4e", 0.4246, 0.5692, 0.5864], ["P", "4e", 0.2573, 0.7383, 0.5729], ["O", "4e", 0.0117, 0.1851, 0.9017], ["O", "4e", 0.1694, 0.6902, 0.9252], ["O", "4e", 0.4631, 0.6232, 0.1846]], "relaxed_in": "r²SCAN", "starting_structure": "a calculated one from the Materials Project"}, "ground_state": {"method": "r²SCAN", "program": "our DFT code", "energy_above_hull_meV_per_atom": 0, "magnetic_order": "none"}, "notes_on_the_results": {"notes": ["The rest of the states lies in shells that aren't named, such as most elements' outer s, or in no orbital, as between the atoms. At the conduction-band bottom it is so large that the named shells are a poor description. Most metals' empty p shells aren't projected on, so their neighbours' counts and shares take in part of that weight."]}, "run_times": {"this_property": ["Our DFT code, r²SCAN single point with density of states (28 atoms, 60 k-points, 528-point k-mesh for the density of states): 36 s on 16 vCPUs (AMD EPYC)."]}}